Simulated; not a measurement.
{"formula": "CsNa4Hg3F12", "space_group": "Im-3", "property": "magnetic ground state among collinear orders", "method": {"name": "r²SCAN", "program": "dft", "known_error": "On oxides and halides that come out as metals without a U in our tests, it told rightly whether a magnet has a net moment or is an antiferromagnet in 25 of 44, and gave moments to 32 of 38 that have no magnetic order. Its competing phases and elements may have used any of our builds. Put on one zero, their energies agreed within 0.13 meV per atom in nine of ten, but about one magnetic run in fifty ended in another state."}, "notes": ["The moments are spins alone, and a site's is that within a sphere whose radius is about 0.4 of its atom's shortest bond.", "The values with spin–orbit coupling rest on a further run, with no atom moved and the spins started along c. All the others leave it out.", "Without a U, r²SCAN can turn an insulating oxide or halide with moments into a metal.", "r²SCAN can give a metal moments that are too large, or that the real one lacks, and can choose the wrong order."], "caution": "Some of these results are doubtful; see the notes after them.", "structure": {"cell": {"a": 8.427}, "sites": [["Cs", "2a", 0, 0, 0], ["Na", "8c", 0.25, 0.25, 0.25], ["Hg", "6b", 0, 0.5, 0.5], ["F", "24g", 0, 0.1834, 0.321]], "relaxed_in": "r²SCAN", "starting_structure": "a calculated one from the Alexandria database"}, "values": {"magnetic_order": "ferromagnetic", "kind_of_order_is_decided_in_this_method": false, "net_moment_μB_per_formula_unit": 1.0, "magnetisation_T": 0.039, "site_moments_μB": {"Hg": 0.11, "F": 0.06}, "spin_polarisation_at_fermi_level_percent": -100, "whole_band_gap_of_the_insulating_spin_eV": 3.12, "with_spin_orbit": {"net_spin_moment_μB_per_formula_unit": 0.31}, "without_it_on_the_same_k_points": {"net_spin_moment_μB_per_formula_unit": 1.0}, "list_of_orders": [{"order": "parallel spins", "energy_meV_per_magnetic_atom": 0}, {"order": "no moments", "energy_meV_per_magnetic_atom": 26}]}, "ground_state": {"method": "r²SCAN", "program": "dft", "energy_above_hull_meV_per_atom": 20}, "notes_on_the_results": {"notes": ["By their coarse meshes of k-points, the list's energies can be several meV off.", "The polarisation is averaged over about 0.1 eV, and is negative since it favours the minority spin.", "The magnetic order is undecided, since a rougher run with opposed spins, which are slight within the atomic spheres, ended near or below parallel spins and wasn't followed up. The values are for the lowest of the other states.", "No state is clearly lower than this one, of those found from five collinear starts. The list's distances and energies, per Hg, are from rougher runs with fewer k-points, on the structure relaxed from parallel spins. With the full k-points, and relaxed only where that promised a gain, the best other state lies 26 meV per Hg higher. One rougher run, whose opposed spins are slight within the atomic spheres, ended 0.2 meV per Hg above parallel spins, and isn't counted among the other states. So parallel spins may lead by less or not at all.", "The ground state's Fermi level lies less than 0.1 eV above a gap of about 0.3 eV, with 2 electrons between them for every 20 atoms, and less than 0.1 eV below a gap of about 2.8 eV, with 1 hole between them for every 20 atoms. A functional without exact exchange, or a high symmetry, can spread out a carrier that the real crystal traps. It is a half-metal, with its gap in the majority spin."]}}